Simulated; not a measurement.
{"formula": "TlCaCo2Cl8", "space_group": "P-1", "property": "a calculation that gave no result", "of": {"calculation": "a core-hole calculation", "settings": {"element": "Cl", "functional": "hse06"}}, "method": {"name": "a core-hole calculation in HSE06, for the crystal as relaxed in r²SCAN+U+rVV10 (U = 2.3 eV on Co)", "program": "dft"}, "notes": ["The remaining notes are on the crystal's structure and ground state.", "In our tests on five chlorides and bromides, the gap in r²SCAN with a U was up to 1.5 eV too narrow.", "r²SCAN+U+rVV10 can choose the wrong magnetic order, or give one to a crystal that really has none."], "caution": "The crystal's structure or ground state is in some doubt; see the notes after the results.", "structure": {"cell": {"a": 6.291, "b": 6.373, "c": 9.525, "alpha": 71.59, "beta": 72.47, "gamma": 60.49}, "sites": [["Tl", "1a", 0, 0, 0], ["Ca", "1h", 0.5, 0.5, 0.5], ["Co", "2i", 0.2515, 0.2471, 0.2431], ["Cl", "2i", 0.1031, 0.7901, 0.6809], ["Cl", "2i", 0.2013, 0.5749, 0.3142], ["Cl", "2i", 0.3474, 0.303, 0.9965], ["Cl", "2i", 0.4321, 0.0998, 0.672]], "relaxed_in": "r²SCAN+U+rVV10 (U = 2.3 eV on Co)", "starting_structure": "a calculated one from the Alexandria database"}, "ground_state": {"method": "r²SCAN+U+rVV10", "program": "dft", "energy_above_hull_meV_per_atom": 129, "magnetic_order": "antiferromagnetic", "kind_of_order_is_decided_in_this_method": false}, "notes_on_the_results": {"notes": ["The electrons did not reach self-consistency.", "The remaining notes are on the crystal's structure and ground state.", "The crystal's relaxation began in space group R-3 with 12 atoms in the primitive cell, and didn't keep that symmetry.", "The magnetic order is undecided, since the lowest states are too close to rank with confidence."]}, "run_times": {"this_calculation": ["HSE06 single point (24 atoms, 16 k-points, spin-polarised): 28 min on 16 vCPUs (Intel Xeon).", "PBEsol+U DFPT permittivity and Born charges with their ground state (24 atoms, 72 k-points, 160-point k-mesh for the density and further k-points of its own for the field's response, spin-polarised): 17 min on 32 vCPUs (Intel Xeon).", "pydefect, image-charge correction: 2 s on 4 vCPUs (AMD EPYC).", "HSE06 ΔSCF core-level binding energy from a ground state and a core-hole run, with its SCF unconverged (48 atoms, 8 k-points, spin-polarised): 1.7 h on 32 vCPUs (Intel Xeon).", "Together these used 70 vCPU-hours."]}}